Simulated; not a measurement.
{"formula": "Ca2MnVO7", "space_group": "Cm", "property": "effective masses", "method": {"name": "r²SCAN+U without spin–orbit coupling or phonons, as the bare bands' conductivity masses, averaged over each edge's carriers at 300 K", "program": "The DFT code and BoltzTraP2 26.3.1"}, "notes": ["A carrier's mass is the harmonic mean over directions.", "The distance to the next band is the least at one k-point, among the states within 0.1 eV of the edge.", "The moments are held in their order, which a real crystal may have lost at 300 K. Another order, even of nearly the same energy, can halve or double a heavy mass.", "Values are capped at 50 mₑ. A heavier mass is only rough, and the interpolation's noise can make it far too light.", "These masses can depend strongly on the U, and with the same U two codes differed by a quarter in one of our tests. Real carriers in such a crystal may hop as small polarons, which are left out.", "The remaining notes are on the crystal's structure and ground state.", "In our tests on oxides, the gap in r²SCAN with a U missed measured ones by 0.5 eV on average, and was about as often too wide as too narrow.", "r²SCAN+U can choose the wrong magnetic order, or give one to a crystal that really has none."], "caution": "Some of these results are doubtful; see the notes after them.", "structure": {"cell": {"a": 7.17, "b": 9.272, "c": 4.909, "beta": 101.78}, "sites": [["Ca", "4b", 0, 0.1949, 0], ["Mn", "2a", 0.2696, 0, 0.5907], ["V", "2a", 0.7195, 0, 0.4127], ["O", "2a", 0.1206, 0, 0.2827], ["O", "2a", 0.4958, 0, 0.5069], ["O", "2a", 0.8861, 0, 0.712], ["O", "4b", 0.2386, 0.3502, 0.2216], ["O", "4b", 0.2611, 0.1503, 0.7746]], "relaxed_in": "r²SCAN+U (U = 1.7 eV on Mn and 1 eV on V)", "starting_structure": "a calculated one from the Open Quantum Materials Database"}, "values": {"electron_mass_mₑ": 3.6, "electron_masses_by_direction_mₑ": {"at 5° from a": 1.5, "along b": 12, "at 5° from the normal to the ab plane": 12}, "electron_density_of_states_mass_mₑ": 4.7, "effective_density_of_conduction_states_at_300_K_per_cm3": 2.6e+20, "distance_to_the_next_conduction_band_of_its_spin_eV": 0.39, "hole_mass_mₑ": 40, "hole_masses_by_direction_mₑ": {"at 15° from the normal to the ab plane": 28, "along b": 49, "at 15° from a": "over 50"}, "hole_density_of_states_mass_mₑ": 22, "effective_density_of_valence_states_at_300_K_per_cm3": 2.6e+21, "distance_to_the_next_valence_band_of_its_spin_eV": 0.05}, "ground_state": {"method": "r²SCAN+U", "program": "dft", "energy_above_hull_meV_per_atom": 98, "magnetic_order": "antiferromagnetic"}, "notes_on_the_results": {"notes": ["Holes: 27.5 mₑ at 15° from the normal to the ab plane, 48.9 along b and 55 at 15° from a, with a harmonic mean of 39.9. Their density-of-states mass, with all bands and valleys, is 21.9 mₑ. At the edge's own wavevector, the next band of its spin lies 0.30 eV lower. Among the states within 0.1 eV of the edge, that vertical distance falls to about 0.05 eV.", "The gap of these bands, 2.00 eV, is well under HSE06's, 3.34, but HSE06 can overstate the gaps of such compounds, so either may be the nearer.", "The magnetic cell is twice as large as the crystal's primitive cell. That folds the bands, so the next band can be the same one, brought from another wavevector."], "on_the_method": {"known_error": "We have no test on magnets or on bands as narrow as its electrons' and holes', whose masses depend strongly on the functional and the U, and whose real carriers often hop as small polarons."}}, "run_times": {"this_property": ["r²SCAN+U single point with band energies, 6 runs (22 atoms, 128 k-points, spin-polarised): from 22 s (bands at 1 k-point) to 2.4 min (bands at 320 k-points) on 16 vCPUs (AMD EPYC), summing to 8.6 min.", "BoltzTraP2, band interpolation and Boltzmann transport (22 atoms, 8 bands, 478 irreducible k-points): 9 s on 4 vCPUs (AMD EPYC).", "Together these used 2.3 vCPU-hours."]}}